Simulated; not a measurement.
{"formula": "BaSm2Te4", "space_group": "Pnma", "property": "electric field gradients and quadrupole couplings", "method": {"name": "r²SCAN+rVV10", "program": "our DFT code", "known_error": "In our tests on 74 crystals, 83 quadrupole couplings of various elements lay typically 10% from the measured ones, and within 25% four times in five, though small ones can be far off."}, "notes": ["The gradients are for atoms at rest. Vzz is the tensor's principal value of largest size. A coupling is the size of eQVzz/h, for the isotope's tabulated quadrupole moment Q (Stone, IAEA, INDC(NDS)-0833, 2021). A site's number counts its element's sites in the structure's order.", "Spin–orbit coupling is left out, which can move the gradients at and beside Te. In our tests it moved some heavy elements' by next to nothing, and Bi's in Bi₂Se₃ by over half.", "Any hyperfine field from the 4f moments of Sm is left out.", "The remaining notes are on the crystal's structure and ground state.", "Sm is calculated as trivalent, with its 4f electrons held in the core, so their moment and levels are left out. Its PAW file is pslibrary's, regenerated with an added f projector that was set by agreement with VASP.", "Sm's empty 4f level may really lie below the conduction band, and narrow the gap.", "Without spin–orbit coupling, a narrow gap in r²SCAN+rVV10 of a compound of Sb, Te, Hg or Tl can be too wide as well as too narrow.", "With spin–orbit coupling a gap in r²SCAN+rVV10 is usually too narrow, so it needn't be nearer the real one than the gap without.", "The ground state's values with spin–orbit coupling are our DFT code's without it, plus the changes that VASP finds in r²SCAN, since our DFT code can't add it with our PAW files that hold 4f electrons in the core."], "caution": "Some of these results are doubtful; see the notes after them.", "values": {"sites": {"Ba": {"Vzz_1e21_V_per_m2": -0.69, "asymmetry": 0.25, "Vzz_axis": "at 77° to its shortest bond (to Te)", "isotope": "137Ba", "quadrupole_coupling_size_MHz": 3.94, "highest_NQR_line_MHz": 1.99}, "Sm1": {"Vzz_1e21_V_per_m2": null}, "Sm2": {"Vzz_1e21_V_per_m2": null}, "Te1": {"Vzz_1e21_V_per_m2": -4.75, "asymmetry": 0.53}, "Te2": {"Vzz_1e21_V_per_m2": -3.1, "asymmetry": 0.31}, "Te3": {"Vzz_1e21_V_per_m2": -3.58, "asymmetry": 0.28}, "Te4": {"Vzz_1e21_V_per_m2": -5.99, "asymmetry": 0.12}}}, "structure": {"cell": {"a": 13.785, "b": 4.522, "c": 16.407}, "sites": [["Ba", "4c", 0.24, 0.25, 0.1678], ["Sm", "4c", 0.0638, 0.25, 0.3916], ["Sm", "4c", 0.0802, 0.25, 0.9028], ["Te", "4c", 0.0898, 0.25, 0.5789], ["Te", "4c", 0.2936, 0.25, 0.8329], ["Te", "4c", 0.369, 0.25, 0.5287], ["Te", "4c", 0.4751, 0.25, 0.2835]], "relaxed_in": "r²SCAN+rVV10", "starting_structure": "a measured one from the Crystallography Open Database"}, "ground_state": {"method": "r²SCAN+rVV10", "program": "our DFT code", "energy_above_hull_meV_per_atom": 0, "magnetic_order_without_4f_moments": "none"}, "notes_on_the_results": {"notes": ["In 10²¹ V/m², Vzz comes out as −3.05 (asymmetry 0.86) at Sm1 and +0.43 (asymmetry 0.90) at Sm2. That isn't given as a value, since the 4f electrons are frozen as a round shell, which leaves out their own gradient.", "Where the asymmetry is near 1, Vzz's sign and axis say little.", "The remaining notes are on the crystal's structure and ground state.", "The ground state's band edges weren't searched for again with spin–orbit coupling, so its gap with that may be too wide."]}, "run_times": {"this_property": ["Our DFT code, r²SCAN+rVV10 single point with electric field gradients (28 atoms, 48 k-points): 31 s on 16 vCPUs (AMD EPYC)."]}}